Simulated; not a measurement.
{"formula": "YPO4", "space_group": "I4_1/amd", "property": "point defect", "of": {"defect": "Mg on Y's site"}, "method": {"name": "DD-RSH-CAM supercell at one k-point, with the atoms held where r²SCAN left them after a search in PBEsol, and corrected for its size", "program": "VASP 6.6.1, with our DFT code for the band gap and the permittivities, and pydefect 0.10.1 for the correction", "known_error": "Four deep acceptors' levels were 0.4 to 1.2 eV deeper than measured."}, "notes": ["Charges from +1 to −1 were calculated, in a supercell of 72 atoms whose images lie 9.8 Å apart. There, at one mean-value k-point, away from Γ, VASP relaxed eight defect structures with PBEsol, and then, with r²SCAN, the best at each charge that the defect held. A relaxation stops, often at its first step in the second functional, once it is predicted to gain under 4 meV more in the first or 8 meV in the second, and that gain is counted. One that runs out of steps may have up to 50 meV left. The size correction (after Kumagai and Oba) uses a static permittivity of 8.2 to 9.3 by axis.", "Only the nearest neighbours are listed, so longer bonds may be left out.", "In our tests on nine oxides of Zn, Cd or main-group metals, DD-RSH-CAM's gap was always wider than the measured one, by 0.7 eV on average. So this gap may be too wide, and levels may lie nearer one edge or both than is given.", "The remaining notes are on the crystal's structure and ground state.", "The gap in r²SCAN is typically 20 to 30% too narrow, by our tests."], "caution": "Some of these results are doubtful; see the notes after them.", "structure": {"origin_choice": 2, "cell": {"a": 6.904, "c": 6.026}, "sites": [["Y", "4a", 0, 0.75, 0.125], ["P", "4b", 0, 0.25, 0.375], ["O", "16h", 0, 0.0754, 0.2157]], "relaxed_in": "r²SCAN", "starting_structure": "a measured one from the Crystallography Open Database"}, "values": {"host_band_gap_eV": 10.04, "stable_charges": [0, -1], "further_charges_may_be_stable": true, "transition_levels": [{"charges": "0/-1", "above_valence_band_eV": 2.08, "below_conduction_band_eV": 7.96}]}, "ground_state": {"method": "r²SCAN", "program": "our DFT code", "energy_above_hull_meV_per_atom": 0, "magnetic_order": "none"}, "notes_on_the_results": {"notes": ["VASP then ran DD-RSH-CAM on three of the defect's structures and on the perfect cell, with the atoms held. Those are the states that were stable in r²SCAN or might become so, and the hybrid hasn't tested any other charge. The valence-band top is the perfect cell's highest level, moved by r²SCAN's step from its k-point to the true top, and the gap of 10.0 eV is DD-RSH-CAM's by our DFT code. DD-RSH-CAM's share of exact exchange falls from 100% at short range to 32% at long range, which is the inverse of the crystal's electronic permittivity, and is half way between at 0.3 Å.", "As the Fermi level rises through the gap, the defect's charge goes from 0 to −1. (0/−1) lies 2.08 eV above the valence-band top and 7.96 eV below the conduction-band bottom. No positive state was found to be stable in the gap (but no starting structure put a second hole into the first one's distortion).", "Counting from the valence-band top, the study from r²SCAN's energies, in HSE06's gap of 7.8 eV, has (0/−1) at 1.36 eV. That puts (0/−1) 6.46 eV below HSE06's conduction-band bottom. That study's energy at a charge of 0 isn't plain r²SCAN's, whose self-interaction tends to spread a carrier. The trapped hole's energy is taken from its orbital, as calculated in the same structure without that carrier.", "At a charge of −1, it has 8 O at 2.25 to 2.39 Å, where Y had 8 O at 2.31 to 2.38 Å. At a charge of 0, with one unpaired electron and 74% of the atoms' spin on one O, it has 7 O at 2.12 to 2.46 Å, where Y had 8 O at 2.31 to 2.38 Å (of which 1 O is now 2.75 Å away), and lies 0.3 Å off the site.", "At a charge of 0, DD-RSH-CAM leaves a force of 2.0 eV/Å, net of any in the perfect cell, on an atom, so that state might gain up to some tenths of an eV by relaxing. With self-interaction taken out, the study in r²SCAN traps a hole 1.36 eV from the valence-band top, at a charge of 0. Methods can differ by half an eV or more on such a carrier, even on one structure.", "The remaining notes are on the crystal's structure and ground state.", "Learned potentials relaxed some other structures of this formula and put them higher, and DFT didn't calculate them, so one may still be lower."]}, "run_times": {"this_property": ["Our DFT code, r²SCAN DFPT permittivity and Born charges with their ground state (12 atoms, 4×4×4 k-mesh, further k-points of its own for the field's response): 10 s on 4 vCPUs (Intel Xeon).", "Our DFT code, RPA@r²SCAN dielectric matrix at one q-point with its ground state (12 atoms, 4 k-points, 1,289 empty bands, 150 eV screening cutoff): 20 s on 16 vCPUs (Intel Xeon).", "Our DFT code, DD-RSH-CAM single point (12 atoms, 32 k-points): 20 s on 16 vCPUs (Intel Xeon).", "Our DFT code, DD-RSH-CAM's screened stand-in single point with band energies (12 atoms, 32 k-points, bands at 3 k-points): 36 s on 16 vCPUs (Intel Xeon).", "Our DFT code, r²SCAN single point (12 atoms, 4×4×4 k-mesh): 6 s on 4 vCPUs (AMD EPYC).", "Our DFT code, HSE06 single point with band energies (12 atoms, 32 k-points, bands at 3 k-points): 19 s on 16 vCPUs (AMD EPYC).", "Our DFT code, r²SCAN single point with band energies (12 atoms, 5×5×5 k-mesh, bands at 4 k-points): 7 s on 4 vCPUs (AMD EPYC).", "Our DFT code, r²SCAN DFPT Γ-point phonons, permittivity and Born charges with their ground state (12 atoms, 4×4×4 k-mesh, further k-points of its own for the field's response): 24 s on 16 vCPUs (Intel Xeon).", "pydefect, finite-size charge corrections, 15 runs: 2 to 4 s each on 4 vCPUs (AMD EPYC), summing to 37 s.", "Its runs, timed or not, include those on the perfect crystal, and the semilocal search for the defect's structures."]}}